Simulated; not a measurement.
{"formula": "BaC2S2O6F6", "space_group": "C2/c", "property": "phonon spectrum", "method": {"name": "harmonic phonons by finite displacements in r²SCAN+rVV10", "program": "The DFT code for the forces and phonopy 4.13 for the interpolation, with our own scripts for the force constants and sums", "known_error": "In our tests of r²SCAN on insulators without moments, the highest optical frequency at Γ, without any longitudinal shift, was typically 1.3% from the measured one (91 crystals) and the entropy at 298 K 1.2% (62), with nine in ten within about 6 and 4%, but one soft polar mode was 30% too low."}, "notes": ["The force constants are from frozen waves at 6 distinct wavevectors, on a superlattice that is at least 9 Å across.", "The LO–TO splitting is from Born charges and ε∞ found by perturbation theory with r²SCAN.", "The optical frequencies at Γ are without the shift of the longitudinal modes.", "The sums over the modes are given whether or not the crystal survives to each temperature, and leave out anharmonicity and thermal expansion.", "An instability between the calculated wavevectors could be missed, as could a weak one to a uniform strain.", "The Debye temperature is that of a Debye spectrum with the same mean frequency, and can lie far from the usual one, which rests on the sound waves.", "The dispersion's lines are in the reciprocal axes of the conventional cell, and run from Γ up to the wave that doubles the primitive cell. A point with * is interpolated, which is least sure for the lowest branches, and can make a real mode imaginary. At ζ = 0 the longitudinal modes have their shift for that direction. On a superlattice under 10 Å across, a low mode with * can be off by half or more, as one was in our test of HfVGe. Only the lowest and the highest modes are listed, and … stands for the rest.", "Wavevectors q are in the reciprocal axes of the conventional cell.", "The remaining notes are on the crystal's structure and ground state.", "The gap in r²SCAN+rVV10 is typically 20 to 30% too narrow, by our tests."], "caution": "Some of these results are doubtful; see the notes after them.", "structure": {"cell": {"a": 21.574, "b": 4.755, "c": 9.532, "beta": 108.65}, "sites": [["Ba", "4e", 0, 0.0568, 0.25], ["C", "8f", 0.1706, 0.3321, 0.5618], ["S", "8f", 0.0896, 0.4883, 0.5377], ["O", "8f", 0.05, 0.2455, 0.5509], ["O", "8f", 0.0695, 0.4091, 0.885], ["O", "8f", 0.0992, 0.3003, 0.1509], ["F", "8f", 0.1622, 0.1147, 0.4681], ["F", "8f", 0.1976, 0.2405, 0.6994], ["F", "8f", 0.2098, 0.4807, 0.0301]], "relaxed_in": "r²SCAN+rVV10", "starting_structure": "a measured one from the Crystallography Open Database"}, "values": {"has_imaginary_modes": false, "highest_frequency_cm-1": 1337, "optical_frequencies_at_gamma_cm-1": [25, 41, 43, 49, 50, 54, 57, 59, 63, 66, 66, 71, 75, 79, 81, 84, 84, 93, 96, 112, 114, 116, 118, 123, 131, 131, 148, 150, 150, 165, 171, 217, 220, 224, 235, 236, 236, 241, 242, 315, 317, 331, 332, 353, 356, 356, 358, 359, 360, 366, 367, 505, 505, 507, 507, 520, 521, 522, 525, 567, 568, 568, 568, 580, 580, 583, 584, 611, 612, 635, 649, 764, 764, 765, 765, 1010, 1012, 1019, 1042, 1136, 1145, 1147, 1156, 1173, 1173, 1183, 1187, 1195, 1196, 1201, 1208, 1210, 1214, 1217, 1228, 1281, 1285, 1300, 1327], "highest_longitudinal_frequency_at_gamma_cm-1": 1337, "frequencies_at_zone_boundary_cm-1": {"q = (1, 0, 0)": [16, 16, 31, 36, 40, 41, 45, 50, 51, 60, 61, 64, 68, 69, 70, 71, 79, 81, 82, 87, 92, 98, 106, 111, 115, 119, 128, 128, 132, 147, 147, 156, 167, 170, 217, 221, 226, 234, 235, 237, 240, 241, 319, 324, 328, 328, 351, 356, 358, 358, 359, 359, 366, 368, 504, 505, 507, 507, 520, 521, 522, 526, 567, 568, 568, 568, 580, 580, 582, 585, 616, 632, 644, 649, 764, 765, 765, 765, 1014, 1017, 1042, 1042, 1136, 1147, 1153, 1155, 1172, 1174, 1177, 1194, 1196, 1198, 1202, 1208, 1212, 1214, 1218, 1230, 1285, 1288, 1303, 1325], "q = (0, 0, 1/2)": [21, 21, 35, 35, 41, 41, 48, 48, 53, 53, 60, 60, 68, 68, 73, 73, 76, 76, 95, 95, 99, 99, 111, 111, 113, 113, 135, 135, 143, 143, 154, 154, 162, 162, 218, 218, 230, 230, 236, 236, 242, 242, 315, 315, 332, 332, 355, 355, 357, 357, 361, 361, 366, 366, 506, 506, 507, 507, 520, 520, 526, 526, 567, 567, 568, 568, 580, 580, 585, 585, 612, 612, 643, 643, 764, 764, 765, 765, 1012, 1012, 1030, 1030, 1138, 1138, 1156, 1156, 1177, 1177, 1183, 1183, 1200, 1200, 1209, 1209, 1218, 1218, 1222, 1222, 1291, 1291, 1327, 1327], "q = (1, 0, 1/2)": [28, 28, 32, 32, 43, 43, 52, 52, 58, 58, 61, 61, 67, 67, 71, 71, 75, 75, 93, 93, 104, 104, 108, 108, 114, 114, 127, 127, 144, 144, 154, 154, 158, 158, 219, 219, 232, 232, 235, 235, 241, 241, 320, 320, 328, 328, 354, 354, 359, 359, 359, 359, 368, 368, 506, 506, 507, 507, 520, 520, 525, 525, 568, 568, 568, 568, 580, 580, 584, 584, 626, 626, 636, 636, 764, 764, 765, 765, 1019, 1019, 1025, 1025, 1137, 1137, 1156, 1156, 1175, 1175, 1186, 1186, 1202, 1202, 1206, 1206, 1210, 1210, 1232, 1232, 1295, 1295, 1315, 1315], "q = (1/2, 1/2, 1/2)": [34, 40, 45, 47, 49, 51, 54, 56, 64, 65, 69, 69, 75, 75, 76, 80, 85, 85, 86, 92, 107, 107, 116, 119, 123, 126, 129, 134, 140, 141, 150, 151, 154, 155, 221, 224, 225, 230, 234, 235, 241, 242, 317, 321, 332, 336, 347, 349, 353, 356, 356, 356, 362, 363, 506, 506, 507, 507, 521, 521, 525, 525, 567, 567, 567, 568, 582, 582, 586, 586, 611, 617, 630, 635, 763, 764, 764, 764, 1009, 1012, 1017, 1019, 1149, 1150, 1158, 1159, 1176, 1180, 1184, 1196, 1204, 1205, 1208, 1209, 1209, 1225, 1228, 1237, 1300, 1301, 1313, 1314], "q = (1/2, 1/2, 0)": [37, 39, 44, 46, 49, 53, 53, 56, 59, 59, 71, 72, 75, 75, 79, 80, 81, 84, 88, 92, 98, 103, 108, 119, 120, 121, 128, 139, 143, 144, 146, 153, 162, 164, 219, 224, 226, 229, 235, 236, 236, 247, 317, 321, 332, 336, 345, 351, 353, 356, 356, 356, 362, 364, 505, 505, 507, 508, 521, 522, 523, 526, 566, 567, 567, 568, 582, 584, 584, 587, 611, 617, 630, 635, 763, 764, 764, 764, 1009, 1012, 1017, 1019, 1148, 1148, 1161, 1162, 1174, 1179, 1183, 1198, 1199, 1206, 1207, 1209, 1210, 1213, 1229, 1246, 1296, 1299, 1306, 1326]}, "dispersion_cm-1": {"(ζ, 0, 0)": {"ζ = 0": [0, 0, 0, 25, 41, 43, 49, 50, 54, 57, 59, 63, 65, 66, 71, 75, 79, "…", 1228, 1285, 1288, 1300, 1327], "ζ = 1/2*": [11, 11, 23, 30, 39, 42, 49, 51, 52, 58, 59, 65, 67, 67, 71, "…", 1229, 1285, 1288, 1302, 1326], "ζ = 1": [16, 16, 31, 36, 40, 41, 45, 50, 51, 60, 61, 64, 68, 69, 70, "…", 1230, 1285, 1288, 1303, 1325]}, "(0, ζ, 0)": {"ζ = 0": [0, 0, 0, 25, 41, 43, 49, 50, 54, 57, 60, 64, 65, 66, 71, 75, 79, "…", 1268, 1281, 1285, 1300, 1337], "ζ = 1/2*": [37, 40, 44, 47, 49, 52, 54, 55, 58, 59, 72, 73, 74, 77, 78, "…", 1246, 1296, 1299, 1306, 1326], "ζ = 1": [16, 16, 31, 36, 40, 41, 45, 50, 51, 60, 61, 64, 68, 69, 70, "…", 1230, 1285, 1288, 1303, 1325]}, "(0, 0, ζ)": {"ζ = 0": [0, 0, 0, 25, 41, 44, 49, 50, 54, 57, 59, 63, 65, 66, 71, 75, 79, "…", 1228, 1285, 1300, 1327, 1327], "ζ = 1/4*": [12, 17, 25, 31, 40, 46, 47, 48, 51, 54, 58, 62, 67, 68, 73, "…", 1227, 1286, 1297, 1327, 1327], "ζ = 1/2": [21, 21, 35, 35, 41, 41, 48, 48, 53, 53, 60, 60, 68, 68, 73, 73, 76, 76, 95, 95, 99, 99, 111, 111, 113, 113, 135, 135, 143, 143, "…", 1209, 1209, 1218, 1218, 1222, 1222, 1291, 1291, 1327, 1327]}}, "density_of_states": {"bin_width_cm-1": 100, "percent_of_modes": [20, 13, 8, 12, 0, 16, 4, 4, 0, 0, 4, 8, 9, 2]}, "mean_frequency_cm-1": 507, "mean_frequency_by_element_cm-1": {"Ba": 93, "C": 965, "S": 672, "O": 499, "F": 375}, "debye_temperature_of_the_mean_frequency_K": 972, "widest_gap_cm-1": 244, "branch_groups": [{"branches": 34, "range_cm-1": [0, 171], "kinetic_energy_percent": {"F": 40, "O": 29, "Ba": 17}}, {"branches": 8, "range_cm-1": [216, 247], "kinetic_energy_percent": {"O": 54, "F": 42}}, {"branches": 4, "range_cm-1": [315, 336], "kinetic_energy_percent": {"O": 46, "F": 41}}, {"branches": 8, "range_cm-1": [345, 368], "kinetic_energy_percent": {"O": 49, "F": 44}}, {"branches": 4, "range_cm-1": [504, 509], "kinetic_energy_percent": {"O": 51, "F": 37}}, {"branches": 4, "range_cm-1": [520, 527], "kinetic_energy_percent": {"F": 56, "O": 35}}, {"branches": 4, "range_cm-1": [565, 569], "kinetic_energy_percent": {"F": 53, "O": 28, "S": 11}}, {"branches": 4, "range_cm-1": [580, 588], "kinetic_energy_percent": {"O": 46, "F": 35, "S": 15}}, {"branches": 4, "range_cm-1": [611, 649], "kinetic_energy_percent": {"S": 45, "O": 37, "F": 13}}, {"branches": 4, "range_cm-1": [763, 765], "kinetic_energy_percent": {"F": 75}}, {"branches": 4, "range_cm-1": [1009, 1042], "kinetic_energy_percent": {"O": 68, "C": 17}}, {"branches": 16, "range_cm-1": [1136, 1268], "kinetic_energy_percent": {"C": 51, "O": 19, "F": 16, "S": 14}}, {"branches": 4, "range_cm-1": [1281, 1337], "kinetic_energy_percent": {"O": 54, "S": 42}}], "zero_point_energy_meV_per_atom": 94.2, "vibrational_free_energy_meV_per_atom": {"50 K": 94, "100 K": 90, "200 K": 78, "298 K": 59, "600 K": -30, "1000 K": -198}, "vibrational_entropy_J_per_K_mol_atoms": {"50 K": 3.6, "100 K": 8.3, "200 K": 15.7, "298 K": 21.5, "600 K": 34.5, "1000 K": 45.9}, "isochoric_heat_capacity_J_per_K_mol_atoms": {"50 K": 5.1, "100 K": 8.6, "200 K": 13.0, "298 K": 16.0, "600 K": 21.0, "1000 K": 23.3}, "isochoric_specific_heat_at_298_K_J_per_g_K": 0.626, "mean_on_site_force_constant_N_per_m": {"Ba": 87, "C": 765, "S": 1247, "O": 382, "F": 280}, "rms_displacement_along_one_axis_at_298_K_Å": {"Ba": 0.142, "C": 0.185, "S": 0.135, "O": 0.162, "F": 0.246}, "rms_displacement_along_one_axis_at_0_K_Å": {"Ba": 0.042, "C": 0.064, "S": 0.048, "O": 0.069, "F": 0.085}, "rms_displacement_by_axis_at_298_K_Å": {"Ba": {"a": 0.169, "b": 0.107, "c": 0.124}, "C": {"a": 0.151, "b": 0.18, "c": 0.218}, "S": {"a": 0.14, "b": 0.122, "c": 0.131}, "O": {"a": 0.177, "b": 0.147, "c": 0.15}, "F": {"a": 0.208, "b": 0.239, "c": 0.285}}}, "ground_state": {"method": "r²SCAN+rVV10", "program": "dft", "energy_above_hull_meV_per_atom": 118, "magnetic_order": "none"}, "notes_on_the_results": {"notes": ["The zone's boundary is listed only where a wave doubles the cell. The softest mode there has 33% of its kinetic energy on Ba, 25% on F, 22% on O and 15% on S, and moves the atoms mostly along b.", "The displacements are rough, since they rest on long waves that slide layers, chains or molecules past one another.", "The remaining notes are on the crystal's structure and ground state.", "The crystal's relaxation moved far from the starting structure.", "Its volume ends 9% smaller than in the measured structure from which it began. The calculation leaves out thermal and zero-point expansion."]}, "run_times": {"this_property": ["r²SCAN+rVV10 single point, 235 runs: from 12 s (34 atoms, 48 k-points) to 62 s (68 atoms, 24 k-points) on 16 vCPUs, summing to 2.1 h.", "r²SCAN DFPT permittivity and Born charges with their ground state (34 atoms, 24 k-points, further k-points of its own for the field's response): 24 s on 16 vCPUs (AMD EPYC).", "phonopy, phonon spectrum and thermal properties from given force constants (34 atoms): 16 s on 4 vCPUs (AMD EPYC).", "phonopy, phonon density of states from given force constants (34 atoms): 7 s on 4 vCPUs (AMD EPYC).", "phonopy, phonon dispersion from given force constants (34 atoms): 2 s on 4 vCPUs (AMD EPYC).", "Together these used 33 vCPU-hours."]}}